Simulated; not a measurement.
{"formula": "Ca2ZrMoO6", "space_group": "P-1", "property": "phonon spectrum", "method": {"name": "harmonic phonons by finite displacements in r²SCAN+U", "program": "Our DFT code for the forces and phonopy 4.13 for the interpolation, with our own scripts for the force constants and sums", "known_error": "In our tests of r²SCAN, 11 of 136 crystals with a measured structure had an imaginary mode, and in 7 crystals whose lowest mode was at 20i to 73i cm⁻¹, VASP's lay within 9 cm⁻¹ of it."}, "notes": ["The force constants are from frozen waves at 8 distinct wavevectors, on a superlattice that is at least 11 Å across.", "The LO–TO splitting is from Born charges and ε∞ found by perturbation theory in our DFT code with PBEsol+U, on the crystal as relaxed in PBEsol+U, with a U of 4.38 eV on Mo, so the longitudinal modes and the highest frequency are less sure than the rest.", "The zone's boundary is listed only where a wave doubles the cell.", "The dispersion's lines are in the reciprocal axes of the conventional cell, and run from Γ up to the wave that doubles the primitive cell. A point with * is interpolated, which is least sure for the lowest branches, and can make a real mode imaginary. At ζ = 0 the longitudinal modes have their shift for that direction.", "A negative frequency is an imaginary one.", "Wavevectors q are in the reciprocal axes of the conventional cell.", "The remaining notes are on the crystal's structure and ground state.", "The gap in r²SCAN+U may be too narrow, but a U on Mo or W can also open a gap in a crystal that is really a metal.", "r²SCAN+U can choose the wrong magnetic order, or give one to a crystal that really has none."], "caution": "Some of these results are doubtful; see the notes after them.", "values": {"has_imaginary_modes": true, "most_imaginary_frequency_cm-1": -116, "most_imaginary_at": "q = (1/2, 1/2, 0)", "highest_frequency_cm-1": 801, "optical_frequencies_at_gamma_cm-1": [89, 118, 124, 190, 196, 201, 223, 224, 233, 244, 265, 275, 293, 324, 333, 338, 357, 378, 380, 388, 446, 488, 521, 556, 566, 624, 794], "frequencies_at_zone_boundary_cm-1": {"q = (1/2, 1/2, 0)": [-116, 89, 99, 135, 139, 157, 177, 179, 197, 203, 214, 233, 234, 294, 297, 319, 326, 339, 348, 368, 398, 429, 438, 450, 494, 519, 544, 624, 722, 782], "q = (1/2, 0, 1/2)": [-34, 106, 118, 134, 140, 141, 157, 168, 222, 229, 234, 242, 246, 256, 276, 308, 308, 340, 345, 374, 385, 387, 455, 481, 531, 537, 567, 595, 764, 771], "q = (0, 1/2, 1/2)": [52, 87, 116, 129, 145, 148, 159, 160, 193, 235, 242, 245, 251, 268, 299, 301, 309, 338, 338, 357, 361, 396, 468, 479, 532, 543, 568, 591, 768, 772], "q = (0, 1/2, 0)": [66, 89, 112, 135, 158, 179, 187, 200, 222, 222, 234, 237, 262, 278, 283, 292, 299, 330, 331, 367, 410, 410, 430, 440, 529, 536, 575, 608, 760, 769], "q = (1/2, 0, 0)": [81, 86, 114, 121, 155, 170, 186, 201, 224, 232, 233, 241, 267, 275, 299, 301, 305, 314, 326, 372, 380, 411, 442, 443, 527, 537, 578, 605, 764, 771], "q = (1/2, 1/2, 1/2)": [85, 106, 127, 139, 147, 149, 158, 169, 187, 223, 227, 256, 263, 271, 283, 300, 310, 318, 362, 370, 388, 412, 437, 465, 487, 523, 545, 598, 754, 768], "q = (0, 0, 1/2)": [86, 94, 130, 138, 148, 154, 163, 185, 191, 214, 235, 236, 248, 259, 277, 288, 291, 311, 352, 358, 387, 397, 468, 475, 486, 524, 544, 570, 740, 780]}, "dispersion_cm-1": {"(ζ, 0, 0)": {"ζ = 0": [0, 0, 0, 119, 122, 124, 190, 201, 219, 223, 233, 236, 244, 269, 283, 318, 324, 338, 355, 378, 380, 388, 388, 446, 493, 556, 566, 624, 725, 794], "ζ = 1/4*": [68, 77, 98, 113, 127, 168, 176, 199, 206, 213, 231, 246, 264, 277, 292, 308, 313, 322, 345, 368, 378, 407, 422, 443, 503, 549, 572, 618, 739, 788], "ζ = 1/2": [81, 86, 114, 121, 155, 170, 186, 201, 224, 232, 233, 241, 267, 275, 299, 301, 305, 314, 326, 372, 380, 411, 442, 443, 527, 537, 578, 605, 764, 771]}, "(0, ζ, 0)": {"ζ = 0": [0, 0, 0, 119, 122, 124, 190, 201, 220, 223, 233, 236, 245, 267, 279, 311, 333, 338, 344, 377, 380, 388, 393, 446, 499, 556, 566, 624, 716, 794], "ζ = 1/4*": [68, 73, 100, 122, 128, 166, 172, 195, 209, 213, 234, 246, 264, 273, 286, 296, 318, 326, 337, 372, 387, 408, 420, 440, 505, 555, 562, 623, 729, 790], "ζ = 1/2": [66, 89, 112, 135, 158, 179, 187, 200, 222, 222, 234, 237, 262, 278, 283, 292, 299, 330, 331, 367, 410, 410, 430, 440, 529, 536, 575, 608, 760, 769]}, "(0, 0, ζ)": {"ζ = 0": [0, 0, 0, 118, 119, 124, 190, 196, 201, 223, 224, 233, 249, 265, 275, 308, 326, 338, 341, 366, 380, 388, 420, 446, 488, 540, 566, 624, 724, 794], "ζ = 1/4*": [69, 72, 113, 132, 137, 148, 170, 186, 200, 210, 222, 229, 252, 261, 277, 290, 294, 326, 349, 357, 390, 397, 446, 460, 482, 539, 562, 590, 738, 785], "ζ = 1/2": [86, 94, 130, 138, 148, 154, 163, 185, 191, 214, 235, 236, 248, 259, 277, 288, 291, 311, 352, 358, 387, 397, 468, 475, 486, 524, 544, 570, 740, 780]}}, "density_of_states": {"bin_width_cm-1": 50, "percent_of_modes": [1, 4, 12, 11, 12, 11, 11, 9, 4, 6, 5, 5, 2, 0, 2, 5, 0], "percent_imaginary": 0.8}, "mean_frequency_cm-1": null, "zero_point_energy_meV_per_atom": null, "vibrational_entropy_J_per_K_mol_atoms": null, "isochoric_heat_capacity_J_per_K_mol_atoms": null}, "structure": {"cell": {"a": 5.569, "b": 5.593, "c": 5.641, "alpha": 60.28, "beta": 60.63, "gamma": 89.71}, "sites": [["Ca", "2i", 0.2547, 0.7566, 0.5182], ["Zr", "1a", 0, 0, 0], ["Mo", "1e", 0.5, 0.5, 0], ["O", "2i", 0.1898, 0.3202, -0.0002], ["O", "2i", 0.2662, 0.7543, 0.0998], ["O", "2i", 0.3068, 0.191, 0.5028]], "relaxed_in": "r²SCAN+U (U = 2.7 eV on Mo)", "starting_structure": "a calculated one from the Alexandria database"}, "ground_state": {"method": "r²SCAN+U", "program": "our DFT code", "energy_above_hull_meV_per_atom": 31, "magnetic_order": "antiferromagnetic"}, "notes_on_the_results": {"notes": ["There are imaginary modes at 2 of the 8 wavevectors that were calculated. The lowest calculated mode is 116i cm⁻¹ at q = (1/2, 1/2, 0). It has 61% of its kinetic energy on O and 39% on Ca. O moves furthest. So the crystal would distort at 0 K, unless zero-point motion prevents it. Heat can make such a structure stable, which harmonic phonons can't show.", "The optical frequencies at Γ are without the shift of the longitudinal modes, which takes none above the highest.", "The sums over the modes don't count as values, since they need every mode to be real. With every imaginary mode, which is 0.8% of all, taken as a real one of the same size, the sums over the zone give a mean frequency of 328 cm⁻¹, a zero-point energy of 61.0 meV per atom, and at 298 K an entropy of 20.7 and a heat capacity of 19.9 J/(K·mol of atoms). The lowest gap in the spectrum runs from 639 to 699 cm⁻¹.", "The forces are those of its calculated antiferromagnetic order at 0 K."]}, "run_times": {"this_property": ["Our DFT code, r²SCAN+U single point, 151 runs (spin-polarised): from 12 s (20 atoms, 96 k-points) to 1.9 min (40 atoms, 48 k-points) on 16 vCPUs, summing to 85 min.", "Our DFT code, PBEsol+U single point, 4 runs (20 atoms, spin-polarised): from 16 s to 34 s (both of those: 36 k-points) on 4 vCPUs (Intel Xeon), summing to 90 s.", "Our DFT code, PBEsol+U single point (20 atoms, 150 k-points, spin-polarised): 16 s on 16 vCPUs (AMD EPYC).", "Our DFT code, PBEsol+U search for the lowest filling of the orbitals, 2 runs (20 atoms, 12 k-points, spin-polarised, light settings): 13 to 91 s each on 4 vCPUs (Intel Xeon).", "Our DFT code, PBEsol+U relaxation (20 atoms, 36 k-points, spin-polarised, 7 steps): 10 s on 16 vCPUs (AMD EPYC).", "Our DFT code, PBEsol+U single point with band energies, 2 runs (20 atoms, 150 k-points, spin-polarised): 31 s (bands at 143 k-points) and 58 s (bands at 66 k-points) on 16 vCPUs (Intel Xeon).", "Our DFT code, PBEsol+U DFPT permittivity and Born charges with their ground state (20 atoms, 96 k-points, further k-points of its own for the field's response, spin-polarised): 62 s on 16 vCPUs (AMD EPYC).", "phonopy, phonon spectrum and thermal properties from given force constants (10 atoms): 5 s on 4 vCPUs (Intel Xeon).", "phonopy, phonon density of states from given force constants (10 atoms): 3 s on 4 vCPUs (Intel Xeon).", "phonopy, phonon dispersion from given force constants (10 atoms): 1 s on 4 vCPUs (Intel Xeon).", "Together these used 24 vCPU-hours."]}}